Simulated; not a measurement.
{"formula": "Eu3In2P4", "space_group": "Pnnm", "property": "relaxed structure and ground state", "method": {"name": "PBE+D3", "program": "dft", "in_general": "The crystal is relaxed with density functional theory in a plane-wave PAW code, using PBE+D3, with spin. That is PBE, a GGA functional, with the D3(BJ) correction for dispersion forces. DFT starts from a learned potential's guess (PET-MAD or PET-OMat) where that lies near the starting structure, and from the starting structure too where the guess goes far. A few collinear magnetic orders are tried wherever a moment survives, and the relaxation keeps the starting symmetry unless such an order lowers it. All this is at 0 K, for perfectly ordered crystals, without zero-point energy, spin–orbit coupling or a Hubbard U."}, "values": {"volume_Å3_per_atom": 23.93, "density_g_per_cm3": 6.24, "formation_energy_eV_per_atom": -0.916, "band_gap_eV": 0.0, "magnetic_order": "ferromagnetic", "net_spin_moment_μB_per_formula_unit": 20.92, "largest_atomic_spin_moment_μB": 6.72}, "structure": {"cell": {"a": 6.4, "b": 15.789, "c": 4.262}, "sites": [["Eu", "2a", 0, 0, 0], ["Eu", "4g", 0.2939, 0.1971, 0], ["In", "4g", 0.1474, 0.4102, 0], ["P", "4g", 0.2189, 0.8277, 0], ["P", "4g", 0.2522, 0.5709, 0]], "relaxed_in": "PBE+D3", "starting_structure": "a measured one from the Crystallography Open Database", "before_relaxation": {"space_group": "Pnnm", "cell": {"a": 6.699, "b": 16.097, "c": 4.271}, "sites": [["Eu", "2a", 0, 0, 0], ["Eu", "4g", 0.2901, 0.1985, 0], ["In", "4g", 0.1376, 0.4138, 0], ["P", "4g", 0.2395, 0.8324, 0], ["P", "4g", 0.2425, 0.5687, 0]]}}, "measured": ["Measured at 90 K: a = 6.699 Å, b = 16.097 Å and c = 4.271 Å (Jiang et al., Inorganic Chemistry, 2005; COD 4309280). The relaxed volume is 6.5% smaller. In the measured cell, the relaxed fractional coordinates put every atom within 0.16 Å of its measured place."], "notes_on_the_results": {"notes": ["Relaxed Eu₃In₂P₄: space group Pnnm, 18 atoms in the primitive cell, 23.93 Å³ per atom, 6.24 g/cm³", "Neighbours: Eu1 has 6 P (4 at 2.88 and 2 at 3.06 Å), 4 In at 3.41 Å and 2 Eu at 3.64 Å [EuP₆ octahedron, angles 85 to 95°]. Eu2 has 6 P at 2.93 to 3.31 Å, 3 In (1 at 3.49 and 2 at 3.54 Å) and 1 Eu at 3.64 Å [EuP₆ octahedron, uneven bonds, angles 80 to 97°]. In has 4 P (1 at 2.57, 1 at 2.62 and 2 at 2.64 Å), 1 In at 3.41 Å and 5 Eu (2 at 3.41, 1 at 3.49 and 2 at 3.54 Å) [InP₄ tetrahedron, angles 98 to 113°]. P1 has 2 In at 2.64 Å (108° apart) and 5 Eu at 2.97 to 3.31 Å. P2 has 2 In at 2.57 and 2.62 Å and 4 Eu (2 at 2.88 and 2 at 2.93 Å).", "Formation energy: −0.916 eV per atom, from bcc Eu (space group Im-3m, antiferromagnetic in PBE+D3), fcc In (space group Fm-3m, not its usual form) and black P (space group Cmce; measured enthalpies usually start from red P or else from white P, which lies higher).", "Magnetism: ferromagnetic, with a net moment of 20.92 μB per formula unit (μ₀M = 1.132 T). The moments within atomic spheres, whose radii are about 0.4 of each atom's shortest bond and so grow with it, are Eu1 6.64, Eu2 6.72, P2 −0.04 μB.", "This is the lowest state found from 11 collinear starts. On the structure relaxed from parallel spins, rougher runs with fewer k-points give the states these energies in meV per Eu, by the share of pairs that are opposed: parallel, 0; none of Eu1–Eu2 at 3.64 Å and all of Eu2–Eu2 at 4.19 Å, +13.8; half of Eu1–Eu2 at 3.64 Å and all of Eu2–Eu2 at 4.19 Å, +18.5; all of Eu1–Eu2 at 3.64 Å and none of Eu2–Eu2 at 4.19 Å, +21. With each relaxed and with the full k-points, the best other state lies 12.8 meV per Eu higher. The list leaves out further states, from +20 up.", "Band gap (PBE+D3): none, as the valence and conduction bands overlap, by at least 0.30 eV. The density of states at the Fermi level, averaged over about 0.1 eV, is 0.24 per eV per atom. Its spin polarisation is 64%, in favour of the majority spin. It isn't a half-metal: the minority spin has a gap of 0.88 eV, but the Fermi level lies 0.18 eV above it. But PBE puts europium's filled 4f states too high, which often closes a gap, and makes what is said of the two spins unreliable. The electrons here nearly fill whole bands, so the real crystal may well be a semiconductor."], "on_the_method": {"caveats": ["The density of states at the Fermi level, averaged over about 0.1 eV, is 0.24 per eV per atom. Its spin polarisation is 64%, in favour of the majority spin. It isn't a half-metal: the minority spin has a gap of 0.88 eV, but the Fermi level lies 0.18 eV above it. But PBE puts europium's filled 4f states too high, which often closes a gap, and makes what is said of the two spins unreliable."]}}, "run_times": {"this_calculation": ["PBE+D3 single point, 5 runs (18 atoms, spin-polarised): from 19 s to 67 s (both of those: 80 k-points, light settings) on 4 vCPUs, summing to 2.9 min.", "PBE+D3 single point, 11 runs (spin-polarised): from 10 s (18 atoms, 80 k-points, light settings) to 63 s (72 atoms, 32 k-points, light settings) on 16 vCPUs, summing to 5.6 min.", "PBE+D3 relaxation, 2 runs (18 atoms, spin-polarised): 22 s (84 k-points, 6 steps) and 42 s (192 k-points, 4 steps) on 16 vCPUs (AMD EPYC).", "PBE+D3 single point with band energies, 3 runs (18 atoms, 192 k-points, spin-polarised): from 21 s (bands at 7 k-points) to 2.5 min (bands at 126 k-points) on 16 vCPUs, summing to 3.4 min.", "s-dftd3, D3 dispersion energies at several volumes (18 atoms): 2 s on 4 vCPUs (Intel Xeon).", "Together these used 2.9 vCPU-hours."]}}